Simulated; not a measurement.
{"formula": "GaTe", "space_group": "P6_3/mmc", "property": "vacancy", "of": {"defect": "Te vacancy", "charge": 0}, "method": {"name": "r²SCAN+rVV10 supercell, relaxed in a fixed cell", "program": "dft", "known_error": "In 25 pure metals the vacancy's energy was 0.3 eV from the measured one on average and up to 1.1 eV off, and five vacancies other than O's in compounds with a gap were 0.2 to 1.1 eV too low; no alloy or metallic compound was checked, and of magnetic compounds only two oxides, whose O vacancies were 0.3 and 0.9 eV too high."}, "notes": ["It is in a supercell of 72 atoms that repeats every 12.2 Å.", "In the compound the chemical potential of Te is at most its element's, and wherever it is lower, the vacancy costs less by as much.", "Only the neutral defect was calculated, though in a crystal with a gap a charged one may cost less.", "The values leave out spin–orbit coupling.", "The remaining notes are on the crystal's structure and ground state.", "Without spin–orbit coupling, a narrow gap in r²SCAN+rVV10 of a compound of Sb, Te, Hg or Tl can be too wide as well as too narrow."], "structure": {"cell": {"a": 4.068, "c": 16.987}, "sites": [["Ga", "4f", "1/3", "2/3", 0.1786], ["Te", "4f", "1/3", "2/3", 0.6044]], "relaxed_in": "r²SCAN+rVV10", "starting_structure": "a calculated one from the Materials Project"}, "values": {"formation_energy_with_its_atom_put_in_its_element_eV": 2.95, "the_same_with_no_atom_moved_eV": 3.26, "element_as": "trigonal Te (space group P3_121)", "change_of_net_moment_muB": 0.0}, "ground_state": {"method": "r²SCAN+rVV10", "program": "dft", "energy_above_hull_meV_per_atom": 0, "magnetic_order": "none"}, "notes_on_the_results": {"notes": ["Relaxing moves the nearest atoms: 3 Ga by 0.35 Å inwards on average. The distances that shorten by 0.4 Å or more, to under 3.6 Å, are 3 Ga–Ga from 4.07 to 3.38 Å.", "The crystal's gap in r²SCAN+rVV10 is 0.50 eV, and the vacancy leaves 2.0 empty states in it, about 0.3 eV above the valence band (from 0.1 to 0.8 eV in this cell). Its filled levels lie in the valence band or near it, so any electrons that it frees have gone there.", "A learned potential (PET-OMat) gave DFT its first guess, and found no other low minimum by pushing the atoms around this vacancy. From the undistorted crystal, DFT reached the same energy."]}, "run_times": {"this_property": ["The learned potential PET-OMat, relaxations of a supercell with a vacancy (71 atoms, 1 defect position): 37 s on 16 vCPUs (Intel Xeon).", "r²SCAN+rVV10 relaxation in a fixed cell, 3 runs (2×2×2 k-mesh): from 3.3 min (72 atoms, 4 steps) to 8.2 min (71 atoms, 5 steps) on 16 vCPUs (AMD EPYC), summing to 19 min.", "r²SCAN+rVV10 single point, 6 runs (71 atoms): from 48 s (2×2×2 k-mesh) to 2.4 min (2×2×2 k-mesh, spin-polarised) on 16 vCPUs (AMD EPYC), summing to 11 min.", "r²SCAN+rVV10 single point, 2 runs (8 atoms): 6 s (72 k-points) and 7 s (243 k-points) on 4 vCPUs (AMD EPYC).", "Together these used 8.2 vCPU-hours.", "Its runs, timed or not, include those on the perfect crystal, but not any shared ones behind its element's energy."]}}